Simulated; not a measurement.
{"formula": "BaTiO3", "space_group": "P4mm", "property": "a dopant's or impurity's charge states, levels and formation energy", "of": {"defect": "Mg on Ti's site"}, "series": ["Guests on Ti's site in BaTiO3 (P4mm)", "Mg on Ti's site in different crystals"], "results": {"r²SCAN": {"method": {"name": "r²SCAN supercell at one k-point, searched from several starting structures in PBEsol, corrected for its size, and set against HSE06's band edges, with the energies of the states that are stable or nearly so from a larger supercell of 130 atoms", "program": "VASP 6.6.1 for the supercells and the alignment of the band edges, and our DFT code for the host's permittivities, gap in HSE06 and competing phases, with our own scripts for the search, the relaxations and the size correction", "known_error": "As it's run here, against 16 measured levels of s and p elements on a site (12 in Si or Ge), this method was 0.09 eV off on average, or 7% of the gap (34% at worst), where guessing mid-gap is 31% off. That passed our mark. It gave no value for 2 more. The tests of the method as it's run here weren't blind: the calculation, and our rules for which values count, were refined after results on those cases had been seen, though nothing was fitted to them. Localised holes have come out as much as 0.8 eV too deep, which for Zn in Ga₂O₃ was 108% of the measured depth. Formation energies were checked only for 8 interstitial 3d metals in Si, and were 0.43 eV (16%) from measured ones on average, and mostly too low.", "formation_energies": "They are VASP's, all raised by 0.20 eV, which is our DFT code's difference from it on single points at a charge of −2, each with its own elements. That is because VASP's PAW files here are lighter."}, "values": {"host_band_gap_in_HSE06_eV": 3.31, "stable_charges": [0, -1, -2], "transition_levels": [{"charges": "0/-1", "above_valence_band_eV": null, "below_conduction_band_eV": null}, {"charges": "-1/-2", "rests_on": "the carrier's orbital in the distorted cell without it, which avoids self-interaction", "above_valence_band_eV": 0.45, "below_conduction_band_eV": 2.85, "kind": "hole localised at the defect"}], "formation_energy_with_fermi_level_at_valence_band_top_eV": {"0": 2.56, "-1": 2.63, "-2": 3.09}, "formation_energy_with_fermi_level_in_mid_gap_eV": -0.22, "growth_for_these_energies": {"favours_the_defect": "most", "chemical_potentials_from_elements_at_0_K_eV": {"Mg": -4.85, "Ti": -8.88}, "in_equilibrium_with": ["O₂ gas at 1000 K and 1 bar", "solid MgO from the Materials Project", "solid Ba₂TiO₄ from the Materials Project"]}, "unpaired_electrons": {"0": 0, "-1": 1, "-2": 0}, "capture_of_a_carrier": {"charge_before": -1, "captures": "electron", "zero_phonon_line_eV": 2.85, "relaxation_energy_eV": 0.98, "mean_phonon_energy_meV": 53, "huang_rhys_factor": 18.4, "classical_barrier_to_nonradiative_capture_eV": 0.9, "emission_peak_if_radiative_eV": 1.88, "emission_width_at_300_K_eV": 0.61}}, "bader_charges": {"method": "Bader's partition of r²SCAN's density in our DFT code, on VASP's structures and spins, in units of e. They are usually much smaller than formal charges.", "by_the_cell's_charge": {"0": {"guest": 1.75, "atom_that_it_replaces": 2.3, "nearest_neighbours": [{"element": "O", "count": 6, "mean_charge": -1.16, "in_the_perfect_crystal": -1.29}]}, "−2": {"guest": 1.76, "atom_that_it_replaces": 2.3, "nearest_neighbours": [{"element": "O", "count": 6, "mean_charge": -1.35, "in_the_perfect_crystal": -1.29}]}}}, "second_code": {"method": "Our DFT code repeated the stable states in r²SCAN as single points on VASP's structures and spins, with its own PAW files and its own energies of the elements. It then searched each for a lower electronic state, with the spin free and the atoms held. The structures, the band edges, any change in a larger supercell and any hydrogen-like estimate are taken from the first calculation, so those aren't checked. For a localised carrier only the closed shell at its structure was repeated, since its energy is taken from that.", "levels_above_valence_band": {"(−1/−2)": {"VASP_eV": 0.45, "dft_eV": 0.48, "difference_as_percent_of_the_gap": 0.7}}, "formation_energy_from_the_elements_in_mid_gap": {"VASP_eV": 3.61, "dft_eV": 3.81, "difference_as_percent": 5.5}, "search_by_charge": {"0": "It found no state more than 0.05 eV lower.", "−2": "It found no state more than 0.05 eV lower."}}}, "HSE06": {"method": {"name": "HSE06 supercell at one k-point, with the atoms relaxed from where r²SCAN left them after a search in PBEsol, and corrected for its size, with r²SCAN's changes of energy in a larger supercell of 130 atoms", "program": "Our DFT code, after the semilocal runs in VASP 6.6.1, with our own scripts for the search, the relaxations and the size correction", "known_error": "As it's run here, against 18 measured levels of s and p elements on a site (13 in Si or Ge), this method was 0.08 eV off on average, or 9% of the gap (36% at worst), and mostly too high, where guessing mid-gap is 32% off. That passed our mark. The tests of the method as it's run here weren't blind: the calculation, and our rules for which values count, were refined after results on those cases had been seen, though nothing was fitted to them. It usually binds a localised hole less deeply than the study in r²SCAN does."}, "values": {"host_band_gap_eV": 3.35, "stable_charges": [1, -2], "transition_levels": [{"charges": "+1/-2", "above_valence_band_eV": 0.5, "below_conduction_band_eV": 2.85}]}}, "DD-RSH-CAM": {"method": {"name": "DD-RSH-CAM supercell at one k-point, with the atoms relaxed from where r²SCAN left them after a search in PBEsol, and corrected for its size, with r²SCAN's changes of energy in a larger supercell of 130 atoms", "program": "Our DFT code, after the semilocal runs in VASP 6.6.1, with our own scripts for the search, the relaxations and the size correction", "known_error": "As it's run here, against 16 measured levels of s and p elements on a site (13 in Si or Ge), this method was 0.10 eV off on average, or 10% of the gap (42% at worst), and mostly too high, where guessing mid-gap is 31% off. That passed our mark. It gave no value for 2 more. The tests of the method as it's run here weren't blind: the calculation, and our rules for which values count, were refined after results on those cases had been seen, though nothing was fitted to them. Localised holes have come out over 1 eV too deep, which for Li in MgO is over 150% of the measured depth."}, "values": {"host_band_gap_eV": 4.31, "stable_charges": [1, -1, -2], "transition_levels": [{"charges": "+1/-1", "rests_on": "a bond between the host's own O atoms, which the guest hardly binds or doesn't bind, in the structure that was found", "above_valence_band_eV": 1.1, "below_conduction_band_eV": 3.22}, {"charges": "-1/-2", "above_valence_band_eV": 1.12, "below_conduction_band_eV": 3.2}]}}}, "agreement": "The functionals r²SCAN, HSE06 and DD-RSH-CAM agree that this defect can turn negative (an acceptor level), but not on whether it can also turn positive (a donor level): in r²SCAN it is stable at a charge of 0, −1 and −2; in HSE06 at +1 and −2; in DD-RSH-CAM at +1, −1 and −2. A level counts here however deep it is, and needn't dope the crystal. The one level that can be compared is (−1/−2): r²SCAN and DD-RSH-CAM put it 14% and 26% of the way up their gaps, and differ by 12% of the gap. Levels that aren't settled in r²SCAN are left out of this comparison, and may differ more. These results aren't independent: the hybrids start from r²SCAN's structures and spins, or from each other's, and try no other charge, and r²SCAN takes HSE06's band edges.", "formation_energy_from_the_elements_in_mid_gap": {"about": "The guest comes from its element at 0 K, and any atom that it replaces returns to its own, so no compound limits their chemical potentials. The Fermi level is in the middle of HSE06's gap, and each method has its own lowest charge there. The elements have r²SCAN's structures and magnetic orders in each method, but for weak moments and moves worth under 0.05 eV, and any change that r²SCAN found in a larger supercell is added in each. Unless it's noted otherwise, the r²SCAN and rev-vdW-DF2 values are VASP's, shifted by our DFT code's difference from it on single points in r²SCAN. The HSE06 value comes from the same code and supercells as its levels, with no dispersion forces. The rev-vdW-DF2 value comes from single points in VASP on r²SCAN's structures and spins, at each charge within 0.5 eV of the lowest in r²SCAN. HSE06's and rev-vdW-DF2's formation energies haven't been checked against measurements. HSE06's value rests on elemental Ti, and a hybrid is poorly suited to a metal with partly filled d bands.", "r²SCAN": {"program": "VASP, shifted towards our DFT code", "charge": -2, "energy_eV": 3.81}, "HSE06": {"program": "our DFT code", "charge": -2, "energy_eV": 3.81, "by_charge_with_fermi_level_at_valence_band_top_eV": {"+1": 5.67, "−2": 7.16}}, "rev-vdW-DF2": {"program": "VASP, shifted towards our DFT code", "charge": -2, "energy_eV": 3.51}, "agreement": {"on_the_sign": "they agree", "spread_eV": 0.3, "spread_as_percent_of_the_mean_size": 8}}, "explaining_quantities": {"about": "These are for the first supercell, and the charges that came out stable, except those whose energy is only an estimate. Each functional relaxes from the last one's structure, and stops once it's predicted to gain under 8 meV more (16 in r²SCAN, after its first step), so distances may be a few hundredths of an Å off its own minimum, or still the last one's. One k-point can split bonds that should be equal, by as much as 6% for a soft centre in a narrow gap, and so a splitting of that size doesn't show a real distortion. A guest's move off its site may be false too. Orbitals are Kohn–Sham ones at the supercell's one k-point, which misses the band edges, and count from that functional's own valence-band top with no correction for the cell's charge, so they aren't transition levels. The nearest atoms needn't all be bonded.", "host_band_edges_on_r²SCAN's_structure_with_the_mean_potentials_aligned": {"r²SCAN": {"valence_band_top_eV": 0.0, "conduction_band_bottom_eV": 2.18}, "HSE06": {"valence_band_top_eV": -0.72, "conduction_band_bottom_eV": 2.58}}, "r²SCAN": {"moments_and_shares": "within VASP's atomic spheres", "nearest_atoms_of_the_replaced_atom_Å": {"O": [1.85, 1.99, 1.99, 1.99, 2.0, 2.27]}, "by_charge": {"0": {"nearest_atoms_Å": {"O": [1.95, 1.95, 1.98, 1.99, 2.13, 2.13]}, "guest_off_its_site_Å": 0.42, "largest_move_of_a_host_atom_Å": 0.77, "the_cell's_moment_μB": 0, "highest_filled_orbital": {"eV": -0.17, "percent_on_the_guest": 0}, "lowest_empty_orbital": {"eV": 2.71, "percent_on_the_guest": 0}}, "-1": {"nearest_atoms_Å": {"O": [2.07, 2.07, 2.09, 2.09, 2.13, 2.14]}, "guest_off_its_site_Å": 0.16, "largest_move_of_a_host_atom_Å": 0.13, "percent_of_the_trapped_carrier_on_the_guest": 0}, "-2": {"nearest_atoms_Å": {"O": [2.07, 2.08, 2.08, 2.08, 2.16, 2.2]}, "guest_off_its_site_Å": 0.09, "largest_move_of_a_host_atom_Å": 0.23, "the_cell's_moment_μB": 0, "highest_filled_orbital": {"eV": -0.29, "percent_on_the_guest": 0}, "lowest_empty_orbital": {"eV": 2.63, "percent_on_the_guest": 0}}}}, "HSE06": {"moments_and_shares": "Hirshfeld's and Voronoi's, in our DFT code", "nearest_atoms_of_the_replaced_atom_Å": {"O": [1.8, 1.98, 1.99, 2.0, 2.0]}, "by_charge": {"+1": {"nearest_atoms_Å": {"O": [1.92, 1.95, 1.99, 2.09, 2.11, 2.17]}, "guest_off_its_site_Å": 0.53, "largest_move_of_a_host_atom_Å": 1.42, "the_cell's_moment_μB": 1, "moment_on_the_guest_μB": 0.01, "highest_filled_orbital": {"eV": -0.27, "percent_on_the_guest": 0}, "lowest_empty_orbital": {"eV": 1.57, "percent_on_the_guest": 0}}, "-2": {"nearest_atoms_Å": {"O": [2.09, 2.1, 2.1, 2.11, 2.14, 2.25]}, "guest_off_its_site_Å": 0.07, "largest_move_of_a_host_atom_Å": 0.27, "the_cell's_moment_μB": 0, "highest_filled_orbital": {"eV": -0.31, "percent_on_the_guest": 0}, "lowest_empty_orbital": {"eV": 3.87, "percent_on_the_guest": 0}}}}, "DD-RSH-CAM": {"moments_and_shares": "Hirshfeld's and Voronoi's, in our DFT code", "nearest_atoms_of_the_replaced_atom_Å": {"O": [1.79, 1.98, 1.99, 2.0, 2.0]}, "by_charge": {"+1": {"nearest_atoms_Å": {"O": [1.92, 1.94, 1.98, 2.11, 2.12, 2.2]}, "guest_off_its_site_Å": 0.54, "largest_move_of_a_host_atom_Å": 1.49, "the_cell's_moment_μB": 1, "moment_on_the_guest_μB": 0.0, "highest_filled_orbital": {"eV": -0.28, "percent_on_the_guest": 0}, "lowest_empty_orbital": {"eV": 2.93, "percent_on_the_guest": 0}}, "-1": {"nearest_atoms_Å": {"O": [2.09, 2.1, 2.12, 2.12, 2.13, 2.15]}, "guest_off_its_site_Å": 0.21, "largest_move_of_a_host_atom_Å": 0.15, "the_cell's_moment_μB": 1, "moment_on_the_guest_μB": 0.01, "highest_filled_orbital": {"eV": -0.26, "percent_on_the_guest": 0}, "lowest_empty_orbital": {"eV": 2.57, "percent_on_the_guest": 1}}, "-2": {"nearest_atoms_Å": {"O": [2.1, 2.11, 2.11, 2.11, 2.14, 2.28]}, "guest_off_its_site_Å": 0.06, "largest_move_of_a_host_atom_Å": 0.29, "the_cell's_moment_μB": 0, "highest_filled_orbital": {"eV": -0.32, "percent_on_the_guest": 0}, "lowest_empty_orbital": {"eV": 4.84, "percent_on_the_guest": 0}}}}}, "structure": {"host": {"relaxed_in": "r²SCAN", "relaxed_by": "our DFT code", "cell": {"a": 3.972, "c": 4.113}, "sites": [["Ba", "1a", 0, 0, 0], ["Ti", "1b", 0.5, 0.5, 0.4818], ["O", "1b", 0.5, 0.5, 0.0394], ["O", "2c", 0.5, 0, 0.5223]], "starting_structure": "a measured one from the Crystallography Open Database"}, "defect_in_r²SCAN": {"supercell_vectors_Å": [[-3.972, -7.944, -4.113], [3.972, -7.944, 4.113], [-7.944, 3.972, 4.113]], "the_16_nearest_atoms_from_the_guest_by_charge_Å": {"0": [["O", 1.93, 0.0, -0.24], ["O", -0.82, 0.02, -1.77], ["O", -0.2, -0.01, 1.97], ["O", -1.89, 0.01, -0.63], ["O", -0.11, -2.12, -0.14], ["O", -0.11, 2.12, -0.13], ["Ba", 1.81, 1.99, 1.79], ["Ba", 1.81, -2.01, 1.78], ["Ba", -2.14, -1.98, 1.74], ["Ba", -2.15, 1.98, 1.75], ["Ba", 1.74, 1.96, -2.31], ["Ba", 1.75, -1.97, -2.31], ["Ti", 3.77, 0.0, -0.36], ["Ti", -0.2, -0.01, 3.8], ["Ba", -2.24, -2.03, -2.38], ["Ba", -2.25, 2.06, -2.39]], "-1": [["O", 2.07, 0.0, -0.04], ["O", -2.07, 0.01, -0.05], ["O", 0.0, -2.09, -0.01], ["O", 0.0, 2.09, -0.01], ["O", 0.0, 0.0, 2.13], ["O", 0.01, 0.01, -2.14], ["Ba", -1.98, -1.98, 1.96], ["Ba", 1.98, 1.99, 1.96], ["Ba", 1.98, -1.98, 1.96], ["Ba", -1.98, 1.99, 1.96], ["Ba", 1.96, -2.0, -2.14], ["Ba", 1.97, 2.01, -2.13], ["Ba", -1.99, -1.99, -2.14], ["Ba", -1.99, 2.01, -2.13], ["Ti", 3.91, 0.0, -0.18], ["Ti", -3.93, 0.0, -0.17]], "-2": [["O", 2.07, -0.01, 0.03], ["O", -2.08, 0.0, 0.05], ["O", 0.0, 2.08, 0.05], ["O", 0.0, -2.08, 0.04], ["O", 0.0, 0.0, -2.16], ["O", 0.0, -0.01, 2.2], ["Ba", 1.96, 1.97, -2.06], ["Ba", 1.97, 1.99, 2.03], ["Ba", -1.97, 1.98, 2.04], ["Ba", 1.98, -1.98, 2.03], ["Ba", 1.95, -1.98, -2.06], ["Ba", -1.97, 1.96, -2.06], ["Ba", -1.98, -1.98, -2.06], ["Ba", -1.99, -2.0, 2.04], ["Ti", 3.92, 0.0, -0.08], ["Ti", -3.92, 0.0, -0.08]]}}}, "notes": {"on all the methods": ["By its imaginary polar vibration the perfect crystal would distort at 0 K, and these numbers are for the undistorted form.", "Charges from +2 to −2 were calculated, in a supercell of 60 atoms whose images lie 9.8 Å apart. There, at one mean-value k-point, away from Γ, VASP relaxed 53 defect structures with PBEsol, and then, with r²SCAN, the best at each charge that the defect held. A relaxation stops, often at its first step in the second functional, once it is predicted to gain under 4 meV more in the first or 8 meV in the second (16 after its first step), and that gain is counted. One that runs out of steps may have up to 50 meV left. The size correction (after Kumagai and Oba) uses a static permittivity taken as 21 to over 200 by axis. In our DFT code's perturbation theory with r²SCAN a polar vibration is imaginary, at 130i cm⁻¹, so the crystal has no static permittivity of its own, and that vibration is taken as real and very soft. Of the structures in PBEsol, 28 began from random distortions, at charges of +1, 0 and −2, and 24 of these came to no usable end. Where PBEsol left other forms near the best there, the lowest few were relaxed in r²SCAN too. Last, at 0, seven in PBEsol began with two of the host's O atoms joined. That stage found no clearly lower state that is counted.", "Only the nearest neighbours are listed, so longer bonds may be left out.", "Every value leaves out spin–orbit coupling, which in r²SCAN hardly changes the host's gap.", "The host was relaxed with its symmetry kept. On a coarser k-mesh that both codes took, VASP's gap with the supercell's PAW files differs from our DFT code's in HSE06 by −0.095 eV (−2.9%), and in DD-RSH-CAM by −0.104 eV (−2.4%). The conduction-band bottom is set by our DFT code's gap, so depths below it from VASP's cells would change by as much against VASP's own.", "DD-RSH-CAM's share of exact exchange comes from the electronic permittivity in r²SCAN, and wasn't made self-consistent. Fitted to the screening in the random-phase approximation on r²SCAN's bands, its inverse range is 1.45 Å⁻¹.", "The search can still miss a lower structure. In 91 settled defects of a random sample, twelve further random starting structures at each charge that they held lowered the least energy at some Fermi level by over 0.1 eV in 11, in r²SCAN's first supercell. The median of those falls was 0.4 eV (17% of the gap), and the largest 1.9 eV. Counting unstable charges too, 27 of 424 states fell by over 0.1 eV. This record's values include no such further random structures.", "To scale any error here, 0.1 eV is 3% of this crystal's gap in HSE06. The tests and other runs of ours that the methods' notes cite mostly used earlier builds of the programs."], "on r²SCAN": ["Aligned by the mean electrostatic potential, HSE06's valence-band top lies 0.73 eV below r²SCAN's, and its conduction-band bottom 0.40 eV above r²SCAN's, whose gap is 2.18 eV with the supercell's settings. Unless it is said below, a deep level stays put while those edges move, so its depth changes by that edge's shift.", "With r²SCAN, VASP also relaxed the states that are stable or nearly so in a larger supercell, of 130 atoms whose images lie 12.6 Å apart, and corrected them likewise. That changed their energies by −0.04 eV at 0, −0.02 eV at −1 with the hole trapped and +0.16 eV at −2. The results include those changes, while the structures are the first cell's. Any other charge takes the change of the nearest one that was repeated without a trapped carrier. Counting from the valence-band top, the first cell alone gave (0/−1) unsettled at 0.06 eV; (−1/−2) at 0.27 eV. A still larger cell might move (−1/−2) and the formation energy by up to as much again, either way.", "The level (0/−1) isn't settled, since if the localised hole comes out too deep, it comes out too near the valence band. The crossing (0/−2) doesn't depend on that, and lies 0.26 eV above the valence-band top. At the level (−1/−2) the hole is localised on a single O (one with 4 Ba, 1 Mg and 1 Ti neighbours). Its energy is taken from the orbital that it empties, in the distorted cell with that orbital filled, since r²SCAN would spread it out, and moves with the valence-band top from r²SCAN to HSE06.", "At a charge of −2, it has 6 O at 2.07 to 2.20 Å, where Ti had 6 O at 1.82 to 2.29 Å. At a charge of 0, it has 6 O at 1.95 to 2.13 Å, where Ti had 5 O at 1.82 to 1.99 Å, and lies 0.4 Å off the site, and one O atom has moved 0.8 Å off its site, and two O have formed a bond of 1.56 Å. At a charge of −1 the defect has the localised hole. 71% of its orbital is on one O, with 7% on another O nearby. The first O's bond to Ti, of 1.91 Å, lengthens by 0.26 Å, its bond to Mg, of 2.16 Å, shortens by 0.03 Å, and its 4 bonds to Ba, of 2.79 Å, lengthen by 0.03 Å.", "At a charge of −1 the defect can capture an electron from the conduction-band bottom, which frees 2.85 eV. The atoms then move, by 1.9 amu^½ Å in mass-weighted distance, and give 0.98 eV to phonons, so the emission peaks at 1.88 eV. That relaxation includes its change of −0.05 eV from the first supercell to the larger one in r²SCAN, since that cell changed the two charges' energies unequally. Of the first supercell's 1.03 eV, 0.40 eV is the correction for the cell's size, mostly for the ions' polarisation beyond it. The motion and its forces are only those within the cell. By the forces that set off that motion, the phonons' mean energy is 53 meV, and so the Huang–Rhys factor is 18. That makes the band 0.54 eV wide at half its height in the cold, and 0.61 eV at 300 K. The two states' parabolas cross 0.90 eV up, which is the classical barrier to capture without light. Any error in HSE06's gap passes into these energies. Stiff modes rule the phonons' mean energy, so the Huang–Rhys factor is a lower bound. In our tests of an earlier version of this method in GaN, emission peaks were 0.15 to 0.9 eV too low, or 4 to 26% of its gap.", "By this method a hole also traps itself in the perfect crystal, by perhaps 0.20 eV, so no more than the rest of its depth binds it to the defect.", "These numbers aren't settled, and are only for information. Counted from the valence-band top, the runs put the level (0/−1) at 0.08 eV.", "O₂ is taken as no richer than at 1000 K and 1 bar, and all else is at 0 K. With the Fermi level less than 1.76 eV below the conduction-band bottom its energy is below zero, so it would form until it had pushed the Fermi level back.", "The charge −1 is stable by only 0.19 eV, which is within this method's error, so it may not be stable at all. In such a compound of Ti, HSE06's gap may be too wide as well as too narrow, and the levels' depths err with it. The edges' error also passes into the formation energies of charged states, and of those with a shallow or localised carrier.", "The chemical potentials rest on energies at 0 K in r²SCAN, by our DFT code, of the elements, the host and any competing phases, each relaxed within its symmetry and searched for lower magnetic states in small cells. Those phases were picked from lists of known and predicted crystals by earlier calculations and learned potentials' estimates, so one may have been missed. Unmeasured cells that seem to be only the host with a little of the guest weren't counted.", "Between the charges 0 and −2 this Mg's Bader charge changes by only 0.01 e, so the carriers that make that difference probably lie mostly on the host's atoms.", "This Mg has no valence electron left to give once the defect's charge is −2, so at 0 the further holes are on the host's atoms."], "on HSE06": ["Our DFT code then relaxed the perfect cell and four of the defect's structures in HSE06, on the same lattice. The perfect cell's atoms moved by up to 0.03 Å, which gained 0.16 eV, and the defect's structures were given the same moves beforehand. The valence-band top and the gap of 3.35 eV are HSE06's by our DFT code for the crystal's own cell, whose atoms were relaxed likewise, but on a k-mesh and with its symmetry kept. That widened the gap by 0.04 eV.", "At each structure's end our DFT code searched for a lower electronic state, with the net spin free. The atoms were held in that search, so it can miss a state that is lower only once they have moved. For the states that count it found none more than 0.03 eV lower.", "With r²SCAN, VASP also relaxed the states that are stable or nearly so in a larger supercell, of 130 atoms whose images lie 12.6 Å apart, and corrected them likewise. That changed their energies by −0.04 eV at 0, −0.02 eV at −1 and +0.16 eV at −2. HSE06 wasn't run in that cell, and its energies at those charges are given the same changes. A still larger cell might move a level by up to as much again, either way. Any other charge takes the change of the nearest one that was repeated without a trapped carrier. Where its own hole is spread and not trapped, that state takes the change of the one without it.", "As the Fermi level rises through the gap, the defect's charge goes from +1 to −2. (+1/−2) lies 0.50 eV above the valence-band top and 2.85 eV below the conduction-band bottom. It takes more than one electron at once (negative U), and there the charge 0 lies 0.15 eV higher and −1 lies 0.13 eV higher.", "Counting from the valence-band top, the study from r²SCAN's energies, in HSE06's gap of 3.31 eV on r²SCAN's structure, has (0/−1) unsettled at 0.08 eV; (−1/−2) at 0.45 eV. That study's energy at a charge of −1 isn't plain r²SCAN's, whose self-interaction tends to spread a carrier. The trapped hole's energy is taken from its orbital, as calculated in the same structure without that carrier.", "At a charge of −2, it has 6 O at 2.09 to 2.25 Å, where Ti had 6 O at 1.77 to 2.34 Å. At a charge of +1, with one unpaired electron and 86% of the atoms' spin on two O, it has 6 O at 1.92 to 2.17 Å, where Ti had 5 O at 1.77 to 2.00 Å, and lies 0.5 Å off the site, and one O atom has moved 1.4 Å off its site, and two O have formed a bond of 1.31 Å.", "At a charge of 0 it can rearrange, but the best such structure that was found misses being stable by 0.15 eV where it comes nearest: it has 6 O at 1.95 to 2.16 Å, where Ti had 5 O at 1.77 to 2.00 Å, and lies 0.5 Å off the site, and one O atom has moved 0.8 Å off its site, and two O have formed a bond of 1.50 Å.", "The defect's own relaxation in HSE06 gained 0.62 eV at +1, 0.11 eV at 0, 0.05 eV at −1 and 0.07 eV at −2. With self-interaction taken out, the study in r²SCAN traps a hole 0.45 eV from the valence-band top, at a charge of −1. Methods can differ by half an eV or more on such a carrier, even on one structure.", "The following capture's numbers are only for information, and aren't settled, since one of its two states isn't counted as stable. At a charge of +1 the defect can capture an electron from the conduction-band bottom, which frees 2.70 eV. The atoms then move, by 4.2 amu^½ Å in mass-weighted distance, and give 1.38 eV to phonons, so the emission peaks at 1.32 eV. Of that relaxation, 0.38 eV is the correction for the cell's size, mostly for the ions' polarisation beyond it. The motion and its forces are only those within the cell. By the forces that set off that motion, the phonons' mean energy is 105 meV, and so the Huang–Rhys factor is 13. That makes the band 0.90 eV wide at half its height in the cold, and 0.91 eV at 300 K. The two states' parabolas cross 0.32 eV up, which is the classical barrier to capture without light. Any error in HSE06's gap passes into these energies. This capture is at the level (+1/0), 0.65 eV above the valence-band top and 2.70 eV below the conduction-band bottom. That isn't among the levels above, since the state at a charge of 0 misses being stable by 0.15 eV where it comes nearest. In that state, it has 6 O at 1.95 to 2.16 Å, where Ti had 5 O at 1.77 to 2.00 Å, and lies 0.5 Å off the site, and one O atom has moved 0.8 Å off its site, and two O have formed a bond of 1.50 Å.", "In such a compound of Ti, HSE06's gap may be too wide as well as too narrow, and the levels' depths err with it.", "The search can miss holes that are trapped on separate anions, and the hybrid was given a further start for them only where its notes say so, on one choice of atoms. So a state with several holes may lie lower than any here, by some tenths of an eV or more, which would move or add levels on the valence band's side."], "on DD-RSH-CAM": ["Our DFT code then relaxed the perfect cell and four of the defect's structures in DD-RSH-CAM, on the same lattice. The perfect cell's atoms moved by up to 0.04 Å, which gained 0.24 eV, and the defect's structures were given the same moves beforehand. The valence-band top and the gap of 4.31 eV are DD-RSH-CAM's by our DFT code for the crystal's own cell, whose atoms were relaxed likewise, but on a k-mesh and with its symmetry kept. That widened the gap by 0.05 eV. DD-RSH-CAM's share of exact exchange falls from 100% at short range to 18% at long range, which is the inverse of the crystal's electronic permittivity, and is half way between at 0.3 Å. Where a band edge is made of d levels whose shell isn't full, DD-RSH-CAM's gap can be far too wide: by 1 to 3 eV in the monoxides from MnO to NiO (Liu et al., 2020, J. Phys.: Condens. Matter 32, 015502). In our tests it is 0.7 eV too wide in TiO₂, whose shell is empty, and in LiCoO₂, whose cobalt has no moment, it is 6.5 eV where HSE06 gives 4.2.", "At each structure's end our DFT code searched for a lower electronic state, with the net spin free. The atoms were held in that search, so it can miss a state that is lower only once they have moved. For the states that count it found none more than 0.03 eV lower.", "With r²SCAN, VASP also relaxed the states that are stable or nearly so in a larger supercell, of 130 atoms whose images lie 12.6 Å apart, and corrected them likewise. That changed their energies by −0.04 eV at 0, −0.02 eV at −1 and +0.16 eV at −2. DD-RSH-CAM wasn't run in that cell, and its energies at those charges are given the same changes. A still larger cell might move a level by up to as much again, either way. Any other charge takes the change of the nearest one that was repeated without a trapped carrier. Where its own hole is spread and not trapped, that state takes the change of the one without it.", "As the Fermi level rises through the gap, the defect's charge goes from +1 to −1, then −2. (+1/−1) lies 1.10 eV above the valence-band top and 3.22 eV below the conduction-band bottom. It takes more than one electron at once (negative U), and there the charge 0 lies 0.23 eV higher. (−1/−2) lies 1.12 eV above the valence-band top and 3.20 eV below the conduction-band bottom.", "Counting from the valence-band top, the study from r²SCAN's energies, in HSE06's gap of 3.3 eV, has (0/−1) unsettled at 0.08 eV; (−1/−2) at 0.45 eV. That puts (−1/−2) 2.85 eV below HSE06's conduction-band bottom. That study's energy at a charge of −1 isn't plain r²SCAN's, whose self-interaction tends to spread a carrier. The trapped hole's energy is taken from its orbital, as calculated in the same structure without that carrier.", "At a charge of −2, it has 6 O at 2.10 to 2.28 Å, where Ti had 6 O at 1.76 to 2.35 Å. At a charge of −1, with one unpaired electron and 81% of the atoms' spin on one O, it has 6 O at 2.09 to 2.15 Å, where Ti had 5 O at 1.76 to 2.00 Å. At a charge of +1, with one unpaired electron and 89% of the atoms' spin on two O, it has 6 O at 1.92 to 2.20 Å, where Ti had 5 O at 1.76 to 2.00 Å, and lies 0.5 Å off the site, and one O atom has moved 1.5 Å off its site, and two O have formed a bond of 1.29 Å.", "At a charge of 0 it can rearrange, but the best such structure that was found misses being stable by 0.23 eV where it comes nearest: it has 6 O at 1.93 to 2.18 Å, where Ti had 5 O at 1.76 to 2.00 Å, and lies 0.4 Å off the site, and one O atom has moved 0.8 Å off its site, and two O have formed a bond of 1.49 Å.", "The defect's own relaxation in DD-RSH-CAM gained 0.87 eV at +1, 0.14 eV at 0, 0.08 eV at −1 and 0.11 eV at −2. With self-interaction taken out, the study in r²SCAN traps a hole 0.45 eV from the valence-band top, at a charge of −1. Methods can differ by half an eV or more on such a carrier, even on one structure.", "The following capture's numbers are only for information, and aren't settled, since one of its two states isn't counted as stable. At a charge of +1 the defect can capture an electron from the conduction-band bottom, which frees 2.99 eV. The atoms then move, by 4.6 amu^½ Å in mass-weighted distance, and give 1.54 eV to phonons, so the emission peaks at 1.45 eV. Of that relaxation, 0.40 eV is the correction for the cell's size, mostly for the ions' polarisation beyond it. The motion and its forces are only those within the cell. By the forces that set off that motion, the phonons' mean energy is 119 meV, and so the Huang–Rhys factor is 13. That makes the band 1.01 eV wide at half its height in the cold, and 1.02 eV at 300 K. The two states' parabolas cross 0.34 eV up, which is the classical barrier to capture without light. Any error in DD-RSH-CAM's gap passes into these energies. This capture is at the level (+1/0), 1.33 eV above the valence-band top and 2.99 eV below the conduction-band bottom. That isn't among the levels above, since the state at a charge of 0 misses being stable by 0.23 eV where it comes nearest. In that state, it has 6 O at 1.93 to 2.18 Å, where Ti had 5 O at 1.76 to 2.00 Å, and lies 0.4 Å off the site, and one O atom has moved 0.8 Å off its site, and two O have formed a bond of 1.49 Å.", "The search can miss holes that are trapped on separate anions, and the hybrid was given a further start for them only where its notes say so, on one choice of atoms. So a state with several holes may lie lower than any here, by some tenths of an eV or more, which would move or add levels on the valence band's side.", "At a charge of +1, some of the holes are in a bond between the host's own O atoms. In DD-RSH-CAM the lowest such bond that we found in the perfect crystal, calculated likewise, has its own level (+2/0) 1.06 eV above the valence-band top. The defect's state in DD-RSH-CAM lies only 0.09 eV lower than it would with such holes in such bonds far away (by that bond's energy in the first supercell), so the level (+1/−1) is nearly the host's own."]}, "run_times": ["HSE06 single point, with a search for lower states, in our DFT code (60 atoms): 20 s on one H200.", "HSE06 relaxation, with a search for lower states, in our DFT code (60 atoms): 17 s on one H200.", "HSE06 band edges of the host in our DFT code (5 atoms): 8 s on 16 vCPUs (AMD EPYC).", "HSE06 relaxation of the host's own cell in our DFT code (5 atoms): 14 s on 8 vCPUs (AMD EPYC).", "HSE06 band edges of the host in our DFT code (5 atoms): 40 s on 8 vCPUs (Intel Xeon).", "HSE06 relaxation, with a search for lower states, in our DFT code, 4 runs (60 atoms): 407 to 1,211 s each on 8 vCPUs (AMD EPYC, Intel Xeon).", "DD-RSH-CAM single point, with a search for lower states, in our DFT code (60 atoms): 43 s on one H200.", "DD-RSH-CAM relaxation, with a search for lower states, in our DFT code (60 atoms): 17 s on one H200.", "DD-RSH-CAM band edges of the host in our DFT code (5 atoms): 9 s on 16 vCPUs (AMD EPYC).", "DD-RSH-CAM relaxation of the host's own cell in our DFT code (5 atoms): 21 s on 8 vCPUs (AMD EPYC).", "DD-RSH-CAM band edges of the host in our DFT code (5 atoms): 21 s on 8 vCPUs (AMD EPYC).", "DD-RSH-CAM relaxation, with a search for lower states, in our DFT code, 4 runs (60 atoms): 642 to 6,130 s each on 8 vCPUs (AMD EPYC, Intel Xeon).", "HSE06 single point, with a search for lower states, in our DFT code (60 atoms): 92 s on 8 vCPUs (AMD EPYC).", "DD-RSH-CAM single point, with a search for lower states, in our DFT code (60 atoms): 149 s on 8 vCPUs (AMD EPYC).", "HSE06 single point of a reference in our DFT code, 2 runs (2 atoms): 24 to 37 s each on 8 vCPUs (AMD EPYC).", "r²SCAN single point, with a search for lower states, in our DFT code, 4 runs (60 atoms): 31 to 74 s each on 8 vCPUs (AMD EPYC).", "r²SCAN single point of a reference in our DFT code, 2 runs (2 atoms): 4 to 6 s each on 8 vCPUs (AMD EPYC)."]}